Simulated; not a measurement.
{"formula": "Y4AlTeSe2", "space_group": "P2/m", "property": "optical response and colour of a metal", "method": {"name": "r²SCAN+rVV10", "program": "dft", "known_error": "In our tests on 21 metals, its reflectance near 633 nm missed the measured one by 4 percentage points in the median, but by 19 to 28 in copper, TiN and AuAl₂, and in an earlier test by 38 in VN."}, "notes": ["The spectrum is that of independent particles, without local fields or spin–orbit coupling. The free electrons' damping isn't calculated, but taken as 0.1 eV. The transitions between bands are smeared by 0.1 eV, and their lifetimes, which would smooth peaks and dips, are left out.", "A reflectance is a flat surface's at normal incidence, and the colour is that of its mirror reflection in daylight. They and ε are means over polarisations. The film is free-standing and has that mean ε, and the sunlight is AM1.5G. The sphere is far smaller than the wavelength, and a value for a range is a mean over photon energy.", "The lowest plasmon is taken as the first energy at which ε₁ rises through zero with an ε₂ under 2, or under 5 if that zero is sharp. The strongest peak of energy loss can lie far higher. Over 8 eV ε₁ often grazes zero, so the plasmon can be many eV wide, and another zero could have counted. Its energy hasn't been tested against measurement."], "values": {"unscreened_plasma_energy_of_free_electrons_eV": 3.37, "least_unscreened_plasma_energy_over_polarisations_eV": 2.92, "polarisation_of_plasmon_and_onset": "in the direction in which the crystal conducts best", "lowest_plasmon_eV": 16.26, "interband_onset_eV": null, "reflectance_percent": {"450 nm": 31, "550 nm": 36, "633 nm": 41, "650 nm": 42}, "permittivity_at_633_nm": {"ε1": 0.18, "ε2": 9.3}, "interband_ε2": {"0.5 eV": 25, "0.75 eV": 25, "1 eV": 20, "1.25 eV": 14, "1.5 eV": 12, "2 eV": 8.9, "3 eV": 5.8, "5 eV": 7.1}, "colour_CIELAB": {"L*": 67, "a*": 2, "b*": 7, "C*": 7}, "sunlight_absorbed_by_an_opaque_piece_percent": 54, "daylight_through_a_10_nm_film_percent": 47, "width_of_hyperbolic_range_eV": 0.0, "absorption_of_a_small_sphere_in_water_um2_per_um3": {"400 to 700 nm": 25, "700 to 1350 nm": 10}, "mean_interband_ε2_from_800_to_2500_nm": 20}, "structure": {"cell": {"a": 7.314, "b": 4.063, "c": 7.376, "beta": 108.44}, "sites": [["Y", "2m", 0.259, 0, 0.7707], ["Y", "2n", 0.255, 0.5, 0.244], ["Al", "1a", 0, 0, 0], ["Te", "1f", 0, 0.5, 0.5], ["Se", "1e", 0.5, 0.5, 0], ["Se", "1g", 0.5, 0, 0.5]], "relaxed_in": "r²SCAN+rVV10", "starting_structure": "a calculated one from the Alexandria database"}, "ground_state": {"method": "r²SCAN+rVV10", "program": "dft", "energy_above_hull_meV_per_atom": 78, "magnetic_order": "none"}, "notes_on_the_results": {"notes": ["The free electrons' plasma energy is 3.37 eV (3.8 at 23° from a, 3.3 along b and 2.9 at 42° from c). The plasmon is given for light polarised in the direction in which the crystal conducts best. That polarisation's ε₁ first rises through zero at 0.91 eV, but with an ε₂ of 18 that is too damped to count as a plasmon. The lowest zero that is sharp, or has little loss, is the plasmon at 16.26 eV.", "Up to 8 eV, the mean ε₂ of the transitions between bands has local peaks of 27 at 0.6 eV and 7.3 at 5.4 eV. For light polarised in the direction in which the crystal conducts best, the ε₂ of the transitions between bands is already over 1 at 0.3 eV, the lowest energy that is looked at, so no onset is given. A clear window, in which it stays under 1 just above the plasmon, is looked for only where the plasmon lies under 5 eV.", "At 633 nm, by axis, ε is −1.1 + 7.4i along b, 0.34 + 10i at 19° from a and 1.2 + 10i at 37° from c. Depending on the polarisation, the reflectance runs from 40 to 42%, a contrast of 2 points.", "The absorption of a small sphere of it in water has no strong, clear peak between 0.5 and 5 eV. The sphere's plasmon needs ε₁ near −3.5 and a small ε₂.", "From 1.21 eV to 2.11 eV, ε₁ is negative for one polarisation and positive for another, and that is the widest of several such stretches. But to count as hyperbolic it has to be larger in size than ε₂ in both, and no such range is 0.05 eV wide. Within that stretch it comes nearest at 1.36 eV, where ε is −6.8 + 12i along b and 1.9 + 14i along c."]}, "run_times": {"this_property": ["r²SCAN+rVV10 single point with independent-particle optics (8 atoms, 288 k-points, 144-point k-mesh for the optics, 127 bands, k·p interpolation between the k-points): 24 s on 16 vCPUs (AMD EPYC)."]}}